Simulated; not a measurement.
{"formula": "Sr2Ag3Ga5", "space_group": "P-4m2", "property": "Bader charges", "method": {"name": "r²SCAN, with Bader's analysis of the density", "program": "our DFT code", "known_error": "In our tests on over 100 crystals, our DFT code's and VASP's mean charges of an element differed by 0.01 e in the median, and by about 0.3 e at most, in perchlorates, where our DFT code's match a calculation with all the electrons."}, "notes": ["Sites are numbered by element in the order of the structure's list, and are given only where an element's atoms differ by 0.05 e or more.", "A Bader charge is not an oxidation state: in a salt it's usually smaller, and in an alloy it also counts how the atoms share the space.", "Our own script averages the atoms' charges, and gives any maximum of the density on a bond between two like atoms of a non-metal or metalloid to those atoms.", "Electrons between the atoms, as in an electride, count as an atom's unless the density has a maximum there."], "structure": {"cell": {"a": 4.422, "c": 11.167}, "sites": [["Sr", "2g", 0, 0.5, 0.2573], ["Ag", "1a", 0, 0, 0], ["Ag", "2g", 0, 0.5, 0.8587], ["Ga", "1b", 0.5, 0.5, 0], ["Ga", "1c", 0.5, 0.5, 0.5], ["Ga", "1d", 0, 0, 0.5], ["Ga", "2g", 0, 0.5, 0.6282]], "relaxed_in": "r²SCAN", "starting_structure": "a calculated one from the Alexandria database"}, "values": {"mean_charges_e": {"Sr": 1.4, "Ag": -0.5, "Ga": -0.26}, "charges_of_unlike_sites_e": {"Ag1": -0.28, "Ag2": -0.61, "Ga1": -0.05, "Ga2": -0.25, "Ga3": -0.26, "Ga4": -0.38}, "mean_basin_volumes_Å3": {"Sr": 19.7, "Ag": 23.9, "Ga": 21.4}}, "ground_state": {"method": "r²SCAN", "program": "our DFT code", "energy_above_hull_meV_per_atom": 50, "magnetic_order": "none"}, "notes_on_the_results": {"notes": ["The remaining notes are on the crystal's structure and ground state.", "Another structure of this formula, one from Alexandria in space group Ibam, lies 24 meV per atom below the crystal."]}, "run_times": {"this_property": ["Our DFT code, r²SCAN single point with Bader charges (10 atoms, 384 k-points): 28 s on 4 vCPUs (AMD EPYC)."]}}